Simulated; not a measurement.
{"material": "amorphous SiO₂/largely crystalline HfO₂ with an oxide layer of 50% In and 50% Nb, at 10.9×10¹⁴ cations/cm²", "family": "thinner and thicker dipole layers between amorphous silica and largely crystalline hafnia", "design": {"dopant": "Nb", "codopant": "In", "share": 50, "cations": 12}, "added_cations_1e14_per_cm2": {"In": 5.44, "Nb": 5.44}, "method": "Learned potentials made this structure. NEP89 quenched the two films, and PET-MAD relaxed them, and then, with every mass set to 25 u, melted the middle of the stack at 5000 K, held it at 3200 K for 4.5 ps, cooled it to 1400 K in 9 ps and then to 100 K, and relaxed it. r²SCAN at 500 eV (PAW, Γ point, dipole correction) then relaxed it for up to 12 steps, towards 0.12 eV/Å. Atoms tagged 0 stayed where the potentials put them, and those tagged 2 moved as one body. The undoped stacks' and crystalline oxides' values were calculated beforehand in the DFT code, with the same PAW files. A threshold shift is the vacuum step of a blank, which is the same stack with a layer of HfO₂, less this stack's. The blank's layer has as many cations as this one. What HSE06 adds to the blank is taken from a blank with eight. No cell was tested for whether bonds still join the silica to the hafnia.", "check_against_measurements": "At this dose the method failed its check. With La, Al and Y, mean shifts from the blank were 0.37 V off, where predicting no shift gives 0.29, though the three came out in the measured order. From the stack with no layer, which wasn't the check's zero, they were 0.20 V off. The measured values were interpolated or scaled from other doses, and the other elements and quantities are unchecked at this one. No measured shift was compared for In. No measured shift was compared for Nb.", "limits": "There is no silicon channel, gate metal or fixed charge, and the layer was put at the interface by hand. The potentials have no explicit long-range electrostatics. PET-MAD's energies favour large dipoles more than r²SCAN's do, so it probably exaggerates differences between layers. The slab's free faces can set its gap. The melt's height is fixed by an assumed volume for each oxide, which the added thickness mostly repeats.", "note": "This is one small glass. Its step scatters from glass to glass by 0.6 to 1.2 V, depending on the layer, so only the mean of many is a prediction. A state's shares are as the DFT code divides it among the atoms, and another division would give other shares.", "zero_of_the_shifts": "The blank only adds HfO₂ to HfO₂, which should shift nothing, yet its vacuum step lies 0.41 ± 0.05 V from that of the stack with no layer, for an unknown cause. So the zero of these shifts is unsure by about that much, and those from the blank were mostly more negative than the measured ones. This layer's mean shift is negative from the blank and positive from the stack with no layer, so the calculation doesn't show which way it moves a threshold.", "threshold_shift_of_all_cells_V": {"mean": -0.185, "standard_error": 0.071, "cells": 127, "mean_from_the_stack_with_no_layer": 0.226}, "r2SCAN": {"vacuum_step_hafnia_less_silica_eV": -2.275, "slab_gap_eV": 2.964, "highest_filled_state_shares": {"O": 0.96, "Si": 0.03, "Hf": 0.0, "Nb": 0.0, "In": 0.01}, "lowest_empty_state_shares": {"O": 0.33, "Si": 0.0, "Hf": 0.04, "Nb": 0.6, "In": 0.02}, "threshold_shift_V": 0.344, "largest_force_left_eV_per_angstrom": 0.541, "dopants": {"In": {"effective_coordination_number": 4.46, "oxygen_bond_angstrom": 2.089, "share_of_its_oxygens_on_Si": 0.48, "share_of_its_oxygens_on_Hf": 0.41}, "Nb": {"effective_coordination_number": 4.77, "oxygen_bond_angstrom": 1.931, "share_of_its_oxygens_on_Si": 0.28, "share_of_its_oxygens_on_Hf": 0.44}}, "Si_O_Si_bridges": 38, "oxygens_on_one_Si": 20, "O_O_bonds": 0}, "structure_from_the_learned_potentials": {"cell_angstrom": [10.5, 10.5, 31.0], "elements": "O O O Si O Si O Si O O O Si Si O Si O Si O O Si O O O Si Si O O O Si Si O Si O Si O Si O Si O Si O O Si O Si O O O O Si O O O O O O O O O O Si O Si O Si O O O O O Si O O O O O Hf O Hf Hf Hf Hf O O O O Hf O O Hf O O Hf O O Hf O O Hf O O O Hf O O O O Hf O Hf Hf O O O Hf O Hf O Hf O Hf O O Hf O O O O O O O O O O Hf Hf O Hf O Hf O O Hf O O O O O Nb Nb In O O Nb O O In In O O O O O Nb O O In Nb In O O O O O O O O Nb In O", "tags": "000101100101110000010110110111000110101010011011010010101100001101010001111121112211212122222212221121112121221222111212111222212112112122122112111111111111111111111111111111111111", "positions_angstrom": [[5.747, 2.725, 7.713], [1.735, 3.892, 5.744], [0.318, 4.396, 7.891], [6.362, 2.996, 9.167], [6.294, 5.914, 7.573], [4.607, 7.729, 14.49], [3.442, 6.539, 14.841], [0.259, 4.372, 6.264], [9.318, 0.576, 5.483], [10.026, 2.798, 12.34], [5.131, 6.697, 5.477], [8.436, 5.769, 11.147], [0.462, 4.902, 9.408], [0.026, 8.913, 12.873], [8.843, 1.992, 6.143], [10.344, 5.91, 5.86], [7.461, 5.685, 8.675], [9.013, 8.357, 6.123], [1.593, 8.544, 7.847], [5.736, 2.118, 11.231], [6.5, 4.325, 5.522], [1.861, 1.347, 14.246], [8.301, 9.252, 11.394], [5.953, 2.95, 6.124], [1.455, 7.916, 9.373], [4.411, 1.256, 14.137], [3.918, 0.04, 8.71], [9.567, 5.157, 10.166], [4.506, 7.485, 18.41], [4.189, 8.932, 9.133], [9.634, 3.344, 5.653], [9.035, 6.769, 6.325], [1.346, 0.962, 8.515], [10.134, 9.373, 14.365], [1.027, 3.615, 10.231], [6.416, 5.857, 5.944], [1.344, 6.277, 9.377], [2.049, 9.017, 6.364], [6.751, 1.628, 10.032], [10.226, 0.905, 8.546], [7.336, 6.443, 10.103], [4.352, 7.884, 7.816], [3.193, 3.701, 6.472], [2.88, 8.391, 9.988], [6.038, 1.125, 13.986], [0.735, 9.336, 5.507], [0.191, 8.451, 10.273], [6.463, 10.087, 13.732], [9.304, 1.963, 7.712], [0.303, 2.366, 11.022], [8.743, 6.346, 7.897], [9.842, 10.011, 7.819], [3.699, 3.785, 16.5], [4.4, 3.028, 5.559], [5.486, 8.925, 10.037], [3.531, 5.275, 6.953], [5.334, 3.475, 10.39], [1.601, 1.495, 16.787], [7.236, 1.981, 5.808], [2.794, 10.474, 6.472], [9.833, 9.723, 6.219], [7.792, 6.409, 5.369], [9.662, 8.426, 11.566], [1.636, 1.52, 11.509], [3.943, 6.858, 6.58], [9.936, 1.346, 10.085], [7.516, 4.09, 8.992], [1.048, 6.088, 15.647], [2.828, 7.73, 5.766], [3.059, 2.506, 7.595], [2.815, 0.906, 7.824], [6.534, 2.13, 12.715], [2.651, 5.401, 21.354], [6.724, 1.662, 15.303], [8.359, 1.985, 19.204], [5.915, 2.199, 18.384], [0.505, 5.545, 25.2], [8.784, 5.283, 14.568], [7.628, 2.274, 17.035], [2.214, 9.269, 20.356], [2.256, 8.21, 24.096], [7.504, 5.546, 25.2], [1.146, 10.333, 18.941], [9.22, 6.284, 17.252], [7.505, 6.798, 23.617], [4.946, 5.944, 18.488], [9.254, 8.209, 24.099], [5.69, 2.681, 21.875], [7.502, 4.074, 23.813], [5.751, 2.958, 24.102], [0.503, 9.324, 23.813], [9.253, 4.398, 25.628], [7.506, 0.294, 25.206], [7.502, 1.548, 23.625], [6.658, 0.16, 20.479], [0.504, 0.293, 25.207], [5.759, 9.646, 25.628], [2.254, 4.396, 25.63], [9.668, 0.376, 18.896], [9.256, 0.32, 20.947], [7.507, 9.327, 23.809], [0.752, 7.865, 17.542], [0.516, 1.529, 21.593], [3.594, 3.133, 19.417], [5.749, 1.59, 25.579], [7.806, 6.894, 20.176], [2.252, 6.838, 25.568], [0.798, 6.38, 21.523], [5.754, 6.841, 25.57], [4.003, 5.546, 25.198], [2.493, 1.479, 18.632], [4.001, 4.073, 23.81], [9.252, 9.645, 25.631], [9.256, 1.588, 25.579], [5.523, 0.186, 18.686], [9.365, 5.528, 21.973], [5.066, 4.026, 17.817], [2.251, 1.586, 25.581], [7.78, 8.901, 20.909], [5.751, 4.4, 25.624], [3.909, 3.645, 21.32], [5.378, 5.264, 21.512], [7.623, 4.103, 20.578], [2.252, 2.956, 24.105], [0.504, 6.797, 23.615], [4.004, 6.798, 23.615], [2.256, 9.644, 25.626], [9.56, 1.047, 16.975], [9.256, 6.839, 25.572], [5.763, 7.792, 15.601], [0.002, 5.604, 19.65], [0.504, 1.546, 23.623], [2.347, 7.883, 22.012], [8.992, 2.872, 15.236], [9.252, 2.958, 24.104], [4.21, 6.874, 21.561], [4.001, 1.547, 23.623], [5.757, 8.21, 24.096], [9.297, 2.703, 21.954], [4.006, 0.293, 25.206], [4.009, 9.326, 23.812], [0.669, 7.868, 20.184], [7.508, 1.953, 21.198], [0.504, 4.073, 23.813], [0.579, 2.193, 19.596], [3.636, 0.202, 19.782], [1.655, 10.482, 21.714], [9.906, 0.492, 14.35], [9.787, 4.885, 15.956], [7.59, 5.726, 21.592], [7.136, 9.288, 15.719], [4.392, 1.316, 11.591], [3.044, 3.694, 13.108], [2.022, 7.682, 15.949], [3.942, 0.605, 17.382], [0.789, 3.668, 15.269], [6.378, 8.764, 11.824], [8.383, 3.466, 13.315], [3.309, 7.712, 17.315], [7.605, 4.72, 11.998], [5.08, 7.684, 12.978], [7.094, 0.099, 17.35], [1.005, 9.162, 15.298], [2.94, 1.928, 12.746], [3.686, 7.802, 19.831], [6.725, 4.045, 16.827], [9.541, 3.777, 19.515], [9.943, 7.286, 18.645], [2.675, 4.573, 14.966], [2.185, 2.798, 21.962], [8.932, 8.631, 15.099], [9.207, 6.907, 11.98], [3.444, 8.894, 14.896], [9.353, 3.697, 17.456], [8.896, 8.946, 19.026], [5.956, 8.007, 21.863], [9.151, 8.238, 22.049], [0.148, 1.779, 15.506], [3.143, 0.35, 15.559], [5.6, 8.657, 18.405]]}, "structure_after_r2SCAN": {"cell_angstrom": [10.5, 10.5, 31.0], "elements": "O O O Si O Si O Si O O O Si Si O Si O Si O O Si O O O Si Si O O O Si Si O Si O Si O Si O Si O Si O O Si O Si O O O O Si O O O O O O O O O O Si O Si O Si O O O O O Si O O O O O Hf O Hf Hf Hf Hf O O O O Hf O O Hf O O Hf O O Hf O O Hf O O O Hf O O O O Hf O Hf Hf O O O Hf O Hf O Hf O Hf O O Hf O O O O O O O O O O Hf Hf O Hf O Hf O O Hf O O O O O Nb Nb In O O Nb O O In In O O O O O Nb O O In Nb In O O O O O O O O Nb In O", "tags": "000101100101110000010110110111000110101010011011010010101100001101010001111121112211212122222212221121112121221222111212111222212112112122122112111111111111111111111111111111111111", "positions_angstrom": [[5.747, 2.725, 7.713], [1.735, 3.892, 5.744], [0.318, 4.396, 7.891], [6.49, 2.872, 9.114], [6.294, 5.914, 7.573], [5.314, 7.473, 14.318], [4.16, 6.301, 14.659], [0.259, 4.372, 6.264], [9.318, 0.576, 5.483], [10.49, 2.651, 12.404], [5.131, 6.697, 5.477], [8.556, 5.658, 11.201], [0.582, 4.885, 9.394], [0.302, 8.709, 12.708], [8.843, 1.992, 6.143], [10.344, 5.91, 5.86], [7.461, 5.685, 8.675], [9.013, 8.357, 6.123], [1.593, 8.544, 7.847], [6.193, 1.674, 11.065], [6.5, 4.325, 5.522], [2.628, 0.911, 13.985], [8.537, 9.338, 11.254], [5.953, 2.95, 6.124], [1.57, 7.858, 9.334], [5.191, 1.33, 14.033], [3.918, 0.04, 8.71], [9.708, 5.187, 10.184], [5.507, 7.296, 18.093], [4.243, 8.945, 9.092], [9.634, 3.344, 5.653], [9.035, 6.769, 6.325], [1.346, 0.962, 8.515], [10.748, 9.06, 14.269], [1.192, 3.611, 10.187], [6.416, 5.857, 5.944], [1.515, 6.219, 9.326], [2.049, 9.017, 6.364], [7.062, 1.435, 9.702], [10.226, 0.905, 8.546], [7.379, 6.342, 10.179], [4.352, 7.884, 7.816], [3.193, 3.701, 6.472], [2.966, 8.382, 9.98], [6.783, 1.02, 13.868], [0.735, 9.336, 5.507], [0.259, 8.316, 10.17], [7.032, 9.942, 13.972], [9.304, 1.963, 7.712], [0.618, 2.298, 10.985], [8.743, 6.346, 7.897], [9.842, 10.011, 7.819], [4.68, 3.576, 16.367], [4.4, 3.028, 5.559], [5.628, 8.922, 9.855], [3.531, 5.275, 6.953], [5.567, 3.085, 10.466], [2.602, 1.135, 16.542], [7.236, 1.981, 5.808], [2.794, 10.474, 6.472], [9.833, 9.723, 6.219], [7.792, 6.409, 5.369], [9.802, 8.377, 11.48], [2.06, 1.526, 11.319], [3.943, 6.858, 6.58], [10.08, 1.358, 10.116], [7.516, 4.09, 8.992], [1.931, 5.733, 15.646], [2.828, 7.73, 5.766], [3.059, 2.506, 7.595], [2.815, 0.906, 7.824], [7.168, 1.668, 12.374], [3.766, 5.092, 21.123], [7.692, 1.915, 14.845], [9.451, 1.654, 19.061], [6.988, 2.021, 18.365], [1.665, 5.138, 24.989], [9.69, 5.001, 14.49], [8.65, 2.073, 16.892], [3.342, 8.964, 20.091], [3.416, 7.803, 23.885], [8.664, 5.139, 24.989], [2.258, 10.066, 18.728], [10.154, 5.973, 17.176], [8.665, 6.391, 23.406], [5.987, 5.768, 18.232], [10.414, 7.802, 23.888], [6.805, 2.337, 21.683], [8.662, 3.667, 23.602], [6.911, 2.551, 23.891], [1.663, 8.917, 23.602], [10.413, 3.991, 25.417], [8.666, -0.114, 24.995], [8.662, 1.14, 23.414], [7.727, -0.175, 20.282], [1.664, -0.114, 24.996], [6.919, 9.239, 25.417], [3.414, 3.989, 25.419], [10.786, 0.078, 18.721], [10.321, -0.048, 20.807], [8.667, 8.92, 23.598], [1.549, 7.73, 17.322], [1.671, 1.188, 21.397], [4.633, 2.893, 19.217], [6.909, 1.183, 25.368], [9.007, 6.615, 19.928], [3.412, 6.431, 25.357], [1.916, 6.104, 21.278], [6.914, 6.434, 25.359], [5.163, 5.139, 24.987], [3.552, 1.239, 18.384], [5.161, 3.666, 23.599], [10.412, 9.238, 25.42], [10.416, 1.181, 25.368], [6.564, 0.027, 18.486], [10.504, 5.175, 21.761], [6.058, 3.826, 17.664], [3.412, 1.179, 25.37], [8.963, 8.655, 20.769], [6.912, 3.993, 25.413], [5.033, 3.326, 21.115], [6.467, 4.926, 21.238], [8.722, 3.812, 20.422], [3.412, 2.548, 23.894], [1.664, 6.39, 23.404], [5.164, 6.391, 23.404], [3.417, 9.237, 25.415], [10.565, 0.76, 16.869], [10.416, 6.432, 25.361], [6.515, 7.355, 15.343], [1.097, 5.323, 19.459], [1.664, 1.139, 23.412], [3.49, 7.555, 21.774], [9.995, 2.631, 15.216], [10.412, 2.551, 23.893], [5.339, 6.548, 21.321], [5.161, 1.14, 23.412], [6.917, 7.803, 23.885], [10.438, 2.349, 21.742], [5.166, -0.114, 24.995], [5.169, 8.919, 23.601], [1.813, 7.578, 19.907], [8.604, 1.616, 20.988], [1.664, 3.666, 23.602], [1.663, 1.889, 19.424], [4.708, -0.017, 19.534], [2.751, 10.105, 21.485], [10.663, 0.197, 14.294], [10.746, 4.558, 15.829], [8.738, 5.459, 21.379], [7.761, 8.899, 15.689], [4.904, 0.783, 11.492], [3.691, 3.415, 12.912], [2.796, 7.42, 15.83], [5.03, 0.518, 17.147], [1.769, 3.329, 15.136], [6.747, 8.45, 11.421], [8.854, 3.282, 13.406], [4.118, 7.458, 17.252], [7.917, 4.541, 12.113], [5.644, 7.514, 12.784], [7.953, 0.054, 16.975], [1.718, 8.644, 14.886], [3.491, 1.678, 12.481], [4.98, 7.659, 19.654], [7.738, 3.831, 16.715], [10.646, 3.476, 19.43], [10.86, 6.97, 18.514], [3.61, 4.288, 14.806], [3.329, 2.426, 21.762], [9.637, 8.389, 15.178], [9.12, 6.957, 11.968], [4.25, 8.659, 14.858], [10.362, 3.434, 17.397], [9.894, 8.714, 18.864], [7.16, 7.581, 21.669], [10.344, 7.817, 21.833], [1.071, 1.464, 15.325], [4.146, 0.164, 15.333], [6.58, 8.49, 17.831]]}, "run_times": ["melt and quench of 2 cells with the learned potential PET-MAD, 64 runs (180 atoms): 2,372 to 5,645 s each on 4 vCPUs (AMD EPYC, Intel Xeon).", "r²SCAN relaxation, 128 runs (180 atoms): 135 to 1,018 s each on 16 vCPUs (AMD EPYC, Intel Xeon).", "HSE06 single point, 4 runs (180 atoms): 771 to 895 s each on 16 vCPUs (AMD EPYC)."]}